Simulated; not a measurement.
{"formula": "Ba3ZnOs2O9", "space_group": "P6_3/mmc", "property": "refractive index and optical absorption", "method": {"name": "r²SCAN by independent particles, moved to HSE06's gap, without excitons, local fields, phonons or spin–orbit coupling", "program": "dft", "known_error": "We have no test on magnets, and in our tests on 54 other crystals with direct gaps over 1.2 eV, it missed the refractive index measured below the gap by 3% on average."}, "notes": ["In a magnet one shift for all transitions is crude, and those within an ion's own shell, which colour many such crystals, are missing. Its magnetic order, with its orbitals, has less symmetry than the given structure, and so adds to any difference between polarisations. Domains, or warmth, would average that part out. If p, d or f levels of Os form a band edge, spin–orbit coupling mixes them, which can brighten a weak or forbidden transition, though not one that parity forbids.", "Spin–orbit coupling, which is left out, may change the gap and this spectrum.", "The onsets share the error of HSE06's gap. In our one test on a magnet of a 4d or 5d metal HSE06's gap was about 2 eV wider than the measured one, and in 44 magnetic insulators of 3d metals it missed by 0.7 eV on average.", "The remaining notes are on the crystal's structure and ground state.", "With spin–orbit coupling a gap in r²SCAN is usually too narrow, so it needn't be nearer the real one than the gap without.", "The magnetic orders were compared without spin–orbit coupling, which is strong on Os, and can change which is lowest.", "r²SCAN can choose the wrong magnetic order, or give one to a crystal that really has none."], "caution": "Some of these results are doubtful; see the notes after them.", "values": {"refractive_index_at_long_wavelengths": 2.35, "electronic_permittivity": 5.53, "refractive_index_at_589_nm": 2.57, "refractive_index_at_589_nm_by_polarisation": {"across c": 2.36, "along c": 2.94}, "birefringence_at_long_wavelengths": 0.354, "birefringence_at_589_nm": 0.593, "abbe_number": null, "onset_of_direct_absorption_at_1_per_μm_eV": 2.57, "onset_above_band_gap_eV": 0.16, "onset_of_direct_absorption_at_10_per_μm_eV": 2.76, "direct_absorption_at_589_nm_per_μm": 0, "efficiency_of_an_ideal_solar_cell_0.5_μm_thick_by_direct_absorption_percent": 10.4}, "structure": {"cell": {"a": 5.797, "c": 14.104}, "sites": [["Ba", "2b", 0, 0, 0.25], ["Ba", "4f", "1/3", "2/3", 0.0875], ["Zn", "2a", 0, 0, 0], ["Os", "4f", "1/3", "2/3", 0.6598], ["O", "6h", 0.5089, 0.0178, 0.25], ["O", "12k", 0.1732, 0.3464, 0.5849]], "relaxed_in": "r²SCAN", "starting_structure": "a calculated one from the Open Quantum Materials Database"}, "ground_state": {"method": "r²SCAN", "program": "dft", "energy_above_hull_meV_per_atom": 0, "magnetic_order": "antiferromagnetic"}, "notes_on_the_results": {"notes": ["Every transition is moved up by 1.24 eV, which makes the least direct gap 2.54 eV, as in HSE06. The band gap in HSE06 is 2.40 eV, and without phonons nothing is absorbed between the two.", "The transition across r²SCAN's least direct gap is forbidden or nearly so: its Kane energy 2|p|²/m is under 0.01 eV. The first transition at that point whose mean Kane energy is 1 eV or more lies 2.02 eV higher.", "The polarisations' onsets lie close together: their spread, from where one reaches 1 per μm to where all do, is 0.03 eV.", "Up to 10 eV, the mean ε₂, smoothed by 0.1 eV, has 5 peaks, of which the lowest in energy and the most prominent are 5.2 at 3.1 eV, 4.2 at 3.5 eV, 3.4 at 4.7 eV and 6.7 at 8.1 eV.", "The mean index rises by 0.4131 from 656 to 486 nm, for an Abbe number of 3.8, which doesn't count, since the crystal absorbs at or near those wavelengths.", "Sunlight (AM1.5G) offers 7.5 mA/cm² above the band gap of 2.40 eV, of which a film 500 nm thick on a mirror, with no reflection at its front, absorbs 5.4 by direct transitions. With only the radiative loss of a perfect absorber with that gap, a film's efficiency would be 10.4%.", "The order of its spins splits polarisations that the given structure makes alike, so the spread of the onsets is unsure, and the birefringence may owe something to that order.", "The remaining notes are on the crystal's structure and ground state.", "The ground state's band edges weren't searched for again with spin–orbit coupling, so its gap with that may be too wide.", "Without a U, the gap in r²SCAN of a compound with moments on an open d shell can be several times too narrow."]}, "run_times": {"this_property": ["HSE06 single point with band energies (60 atoms, 8 k-points, bands at 8 k-points, spin-polarised): 4.3 min on 32 vCPUs (Intel Xeon).", "r²SCAN single point with independent-particle optics (60 atoms, 72 k-points, 532 bands, k·p interpolation between the k-points, spin-polarised): 6.3 min on 16 vCPUs (Intel Xeon).", "r²SCAN single point with independent-particle optics (60 atoms, 72 k-points, 1 k-point for the optics, 176 empty bands, spin-polarised): 4.0 min on 16 vCPUs (Intel Xeon).", "Together these used 5.0 vCPU-hours."]}}